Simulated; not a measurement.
{"material": "amorphous Nb₆₇Hf₂₃Pb₁₀ oxide", "family": "optical oxide films and glasses", "design": {"base": "Nb", "second": "Hf", "second_percent": 23, "third": "Pb", "third_percent": 10, "fourth": null, "fourth_percent": 0}, "nominal_atomic_percent": {"Hf": 7.11, "Nb": 20.71, "O": 69.09, "Pb": 3.09}, "method": "One cell of this glass, which learned potentials quenched from the melt and DFT then relaxed. One cell's values scatter about the glass's. Springs kept the hot anions from pairing. So fast a quench leaves more disorder than a real glass has, and the composition may really crystallise or unmix. VASP then calculated the cells in r²SCAN+rVV10 at one k-point, without spin. A cell counts as relaxed if no force is over 0.15 eV/Å. A learned potential proposes how the ions follow a strain or a field, and directions in which it slides are pinned. That can leave one cell's modulus a fifth too high. The moduli are Voigt's averages, an upper bound. Neighbours are counted within 1.32 times the cation's usual distance to its three nearest anions, and their means are over the cations. The mean bond length averages each kind of bond's median. The formation energy is from the elements' crystals and molecules, whose runs had their own cutoff and k-meshes, with no correction. The electrons' responses are plain r²SCAN's. The spectrum is of independent electrons on a finer mesh, with the empty bands raised by HSE06's shift. Tauc's line is fitted where α is 30,000 to 200,000 per cm, and no gap is given where it ends well below the cells' lowest transitions. The index is at 633 nm, from ε∞ in a finite field, with that spectrum's dispersion.", "check_against_measurements": {"summary": "Against measurements on dense films and bulk glasses of oxides and oxynitrides, this method's mean error, and its root-mean-square error in a change, were: density 1% low and 5% (45 cases); Young's modulus 18% low and 21% (29 cases); index 1% high and 3% (34 cases); dielectric constant κ 3% low and 37% (76 cases); Tauc gap 13% low and 23% (31 cases, and 1 with no value). Over amorphous materials of all sorts, they were 1% high and 2% for 50 bond lengths, and 1% high and 13% for 53 coordination numbers. No formation energy or thermal conductivity was compared.", "properties": {"density": {"bar": "met", "least_change_taken_as_resolved": "12%"}, "Young's modulus": {"bar": "missed, with an error in a change of 21% (23% among films), against a bar of 11% and 64% for predicting no change", "least_change_taken_as_resolved": "26%"}, "refractive index": {"bar": "missed, with an error in a change of 4.1% among films, against a bar of 3.5% and 19% for predicting no change", "least_change_taken_as_resolved": "7%"}, "dielectric constant κ": {"bar": "missed, with an error in a change of 37% (45% among films), against a bar of 15% and 90% for predicting no change", "least_change_taken_as_resolved": "57%"}, "Tauc gap": {"bar": "missed, with an error in a change of 23%, against a bar of 9% and 39% for predicting no change", "least_change_taken_as_resolved": "26%"}, "mean bond length": {"bar": "missed, with an error in a change of 2.7% among films, against a bar of 2% and 22% for predicting no change", "least_change_taken_as_resolved": "4%"}, "mean coordination number": {"bar": "missed, with an error in a change of 13% (15% among films), against a bar of 10% and 69% for predicting no change", "least_change_taken_as_resolved": "17%"}}}, "atoms_in_the_cell": {"Hf": 7, "Nb": 20, "O": 67, "Pb": 3}, "density_g_per_cm3": 5.663, "youngs_modulus_gpa": 73.255, "mean_coordination": 5.8, "mean_bond_length_angstrom": 2.052, "formation_energy_ev_per_atom": -2.967, "static_dielectric_constant": 22.548, "refractive_index": 2.157, "tauc_gap_ev": 3.987, "bulk_modulus_gpa": 64.475, "shear_modulus_gpa": 27.946, "electronic_dielectric_constant": 4.426, "hse06_gap_between_levels_at_gamma_ev": 3.969, "failures": [], "structure_from_the_learned_potential": {"cubic_cell_side_angstrom": 11.215, "positions_angstrom": {"Hf": [[6.043, 7.931, 10.727], [3.87, 4.733, 10.263], [10.79, 0.598, 1.609], [3.484, 3.574, 4.087], [0.874, 9.021, 2.551], [7.636, 2.573, 8.451], [2.444, 0.264, 4.293]], "Nb": [[5.255, 0.953, 2.809], [6.117, 7.55, 6.877], [9.978, 3.434, 0.455], [10.645, 1.727, 8.747], [8.687, 1.661, 3.725], [0.102, 9.537, 5.651], [1.852, 3.726, 1.374], [11.207, 5.558, 3.496], [8.639, 7.269, 4.232], [7.198, 4.944, 10.613], [5.036, 3.986, 6.782], [6.499, 4.48, 3.146], [3.563, 10.306, 0.76], [7.532, 10.138, 2.019], [0.277, 10.15, 10.093], [6.25, 1.771, 11.167], [3.389, 8.669, 5.54], [3.69, 6.805, 2.232], [1.99, 7.349, 8.283], [0.037, 2.264, 5.336]], "O": [[7.233, 4.554, 8.776], [8.946, 0.89, 8.573], [7.757, 6.834, 10.353], [0.394, 11.196, 8.544], [1.443, 8.671, 9.48], [2.1, 10.805, 11.057], [5.72, 5.745, 6.664], [7.89, 7.537, 6.201], [7.995, 2.927, 10.631], [7.355, 0.478, 0.811], [2.862, 5.598, 0.967], [9.164, 11.072, 2.647], [7.923, 8.756, 3.401], [6.13, 8.182, 8.632], [1.927, 9.371, 4.277], [3.133, 2.733, 2.184], [11.068, 4.625, 1.686], [10.875, 3.114, 10.041], [5.95, 2.597, 2.184], [4.688, 9.455, 10.783], [10.565, 8.919, 4.029], [9.91, 9.5, 6.748], [9.458, 3.176, 7.897], [1.009, 6.998, 2.923], [6.318, 2.617, 6.974], [10.308, 6.492, 5.042], [10.98, 4.083, 4.997], [0.462, 2.218, 7.204], [4.71, 0.844, 0.69], [6.998, 4.995, 1.445], [1.496, 8.533, 6.56], [4.244, 1.542, 4.283], [5.711, 10.212, 2.308], [6.316, 1.226, 9.448], [3.604, 7.451, 4.053], [3.515, 10.513, 5.732], [5.548, 3.593, 10.894], [7.236, 6.022, 4.063], [5.47, 6.026, 10.5], [3.522, 11.097, 2.612], [4.556, 5.157, 2.933], [1.801, 4.631, 3.342], [1.048, 11.074, 2.726], [7.589, 8.916, 0.595], [3.316, 3.942, 6.039], [2.719, 8.669, 1.593], [5.143, 7.466, 1.419], [1.818, 2.204, 4.623], [9.959, 9.159, 9.706], [5.402, 8.705, 5.642], [9.213, 2.201, 1.611], [3.67, 7.59, 7.142], [2.972, 6.308, 9.425], [9.532, 6.442, 2.73], [4.314, 3.971, 8.489], [11.047, 9.707, 0.936], [8.049, 3.416, 3.709], [0.548, 2.356, 1.134], [10.657, 1.742, 3.495], [10.622, 0.62, 10.729], [9.271, 1.609, 5.481], [0.607, 6.236, 7.936], [0.596, 0.114, 5.463], [2.415, 3.515, 10.825], [9.182, 5.052, 11.129], [5.473, 3.789, 4.714], [6.993, 0.646, 3.691]], "Pb": [[9.611, 7.385, 0.253], [9.845, 5.419, 7.206], [8.359, 9.919, 8.306]]}}, "structure_relaxed_by_dft": {"cubic_cell_side_angstrom": 11.208, "positions_angstrom": {"Hf": [[6.045, 7.924, 10.731], [3.875, 4.715, 10.244], [10.785, 0.605, 1.6], [3.474, 3.583, 4.077], [0.882, 9.021, 2.545], [7.625, 2.561, 8.429], [2.434, 0.276, 4.287]], "Nb": [[5.248, 0.947, 2.817], [6.059, 7.542, 6.889], [9.957, 3.424, 0.443], [10.64, 1.733, 8.739], [8.687, 1.652, 3.718], [0.118, 9.523, 5.643], [1.842, 3.741, 1.364], [11.19, 5.56, 3.494], [8.621, 7.275, 4.269], [7.196, 4.945, 10.612], [5.029, 3.967, 6.771], [6.506, 4.478, 3.157], [3.567, 10.295, 0.76], [7.523, 10.129, 2.033], [0.289, 10.14, 10.087], [6.254, 1.778, 11.176], [3.395, 8.675, 5.53], [3.683, 6.793, 2.234], [2.007, 7.339, 8.267], [0.039, 2.268, 5.333]], "O": [[7.223, 4.541, 8.774], [8.941, 0.891, 8.555], [7.759, 6.832, 10.36], [0.382, 11.183, 8.529], [1.452, 8.666, 9.461], [2.1, 10.8, 11.048], [5.715, 5.723, 6.674], [7.841, 7.528, 6.202], [8.002, 2.926, 10.641], [7.344, 0.461, 0.818], [2.844, 5.596, 0.959], [9.161, 11.067, 2.64], [7.913, 8.756, 3.419], [6.13, 8.18, 8.64], [1.926, 9.377, 4.267], [3.117, 2.733, 2.179], [11.059, 4.64, 1.689], [10.869, 3.133, 10.02], [5.949, 2.587, 2.183], [4.698, 9.452, 10.781], [10.565, 8.925, 4.017], [9.915, 9.47, 6.74], [9.454, 3.183, 7.88], [0.995, 7.0, 2.914], [6.331, 2.603, 6.937], [10.3, 6.512, 5.059], [10.98, 4.092, 4.981], [0.469, 2.213, 7.196], [4.716, 0.839, 0.705], [7.018, 4.971, 1.442], [1.523, 8.502, 6.54], [4.236, 1.544, 4.285], [5.688, 10.204, 2.294], [6.306, 1.251, 9.451], [3.582, 7.435, 4.048], [3.502, 10.518, 5.739], [5.539, 3.597, 10.903], [7.218, 6.022, 4.062], [5.468, 6.021, 10.496], [3.521, 11.083, 2.618], [4.554, 5.144, 2.915], [1.808, 4.648, 3.336], [1.052, 11.079, 2.716], [7.592, 8.907, 0.605], [3.304, 3.949, 6.028], [2.717, 8.664, 1.584], [5.138, 7.459, 1.424], [1.811, 2.216, 4.6], [9.966, 9.134, 9.712], [5.395, 8.704, 5.614], [9.189, 2.206, 1.62], [3.715, 7.587, 7.136], [2.998, 6.305, 9.406], [9.497, 6.416, 2.756], [4.321, 3.934, 8.486], [11.055, 9.718, 0.928], [8.051, 3.415, 3.712], [0.515, 2.378, 1.126], [10.652, 1.737, 3.488], [10.612, 0.638, 10.71], [9.282, 1.61, 5.479], [0.625, 6.22, 7.927], [0.592, 0.119, 5.457], [2.404, 3.504, 10.812], [9.197, 5.059, 11.098], [5.466, 3.779, 4.702], [6.994, 0.617, 3.679]], "Pb": [[9.615, 7.381, 0.304], [9.825, 5.44, 7.242], [8.355, 9.889, 8.301]]}}, "run_times": ["melt and quench on the learned potential PET-MAD-S 1.6 (with VASP's single points, to correct its pressure), 6 runs (97 to 104 atoms): 8,377 to 9,387 s each on 4 vCPUs (AMD EPYC).", "r²SCAN+rVV10 relaxation in VASP, 6 runs (97 to 104 atoms): 499 to 1,018 s each on 16 vCPUs (AMD EPYC, Intel Xeon).", "r²SCAN response to a field in VASP, 4 runs (97 atoms): 2,263 to 5,903 s each on 16 vCPUs (AMD EPYC, Intel Xeon).", "r²SCAN+rVV10 force constants in VASP, 4 runs (97 atoms): 660 to 1,036 s each on 16 vCPUs (AMD EPYC, Intel Xeon).", "r²SCAN+rVV10 elastic constants in VASP, 6 runs (97 to 104 atoms): 1,184 to 2,268 s each on 16 vCPUs (AMD EPYC, Intel Xeon).", "HSE06 levels in VASP, 4 runs (97 atoms): 181 to 456 s each on 16 vCPUs (AMD EPYC, Intel Xeon).", "r²SCAN optical spectrum in VASP, 4 runs (97 atoms): 841 to 1,052 s each on 16 vCPUs (AMD EPYC, Intel Xeon).", "r²SCAN response to a field in VASP (again, by damped steps, as the Born charges had missed their sum rule), 3 runs (97 atoms): 4,401 to 7,169 s each on 16 vCPUs (AMD EPYC, Intel Xeon)."]}